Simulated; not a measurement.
{"formula": "GdCuSb2", "space_group": "P4/nmm", "property": "altermagnetism and spin splitting", "method": {"name": "r²SCAN", "program": "dft", "known_error": "Its classing of a given order agreed with a second analysis for all 137 antiferromagnets in our tests, so it is as sure as the calculated order and structure."}, "notes": ["In the calculated order, spins are opposed in half of the Gd–Gd pairs at 4.28 Å and in half at 5.85 Å. The real crystal's pattern can be another.", "The values leave out spin–orbit coupling.", "The remaining notes are on the crystal's structure and ground state.", "r²SCAN can choose the wrong magnetic order in a metal."], "caution": "The crystal's structure or ground state is in some doubt; see the notes after the results.", "values": {"is_altermagnet": false, "largest_spin_moment_within_a_sphere_μB": 7.09}, "structure": {"origin_choice": 2, "cell": {"a": 4.284, "c": 10.089}, "sites": [["Gd", "2c", 0.25, 0.25, 0.2522], ["Cu", "2a", 0.75, 0.25, 0], ["Sb", "2b", 0.75, 0.25, 0.5], ["Sb", "2c", 0.25, 0.25, 0.845]], "relaxed_in": "r²SCAN", "starting_structure": "a calculated one from the Materials Project"}, "ground_state": {"method": "r²SCAN", "program": "dft", "energy_above_hull_meV_per_atom": 0, "magnetic_order": "antiferromagnetic", "kind_of_order_is_decided_in_this_method": false}, "notes_on_the_results": {"notes": ["It isn't an altermagnet, since a translation takes one spin's atoms to the other's, which makes the two spins' bands the same at every k-point. None of the orders that were searched is one.", "The remaining notes are on the crystal's structure and ground state.", "The magnetic order is undecided, since the lowest states are too close to rank with confidence."]}}